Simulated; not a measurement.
{"formula": "As2Te3", "space_group": "C2/m", "property": "the elastic constants, and the bulk, shear and Young's moduli", "method": {"name": "small strains, starting from the crystal as relaxed in r²SCAN", "program": "our DFT code", "run_in": "r²SCAN", "as_run": ["Our DFT code strained the relaxed crystal, in r²SCAN."], "by_quantity": ["bulk modulus: r²SCAN, Hill's mean"], "in_general": "The cell is strained slightly along each independent direction, its atoms are relaxed, and the elastic constants are read from the stresses, in the ground state's own method and magnetic order. The moduli are Hill's means for a dense polycrystal at 0 K. They say how a perfect crystal gives at first, and nothing of when it yields or breaks. Our DFT code, VASP or ABINIT gives the forces and stresses, and our own scripts fit the constants to them. Outside our DFT code they also relax the atoms, and they correct VASP's stress for its cutoff.", "caveats": ["The moduli of chains, molecules or separate atoms can depend strongly on how dispersion forces are treated. In our tests on seven such crystals, rVV10 multiplied r²SCAN's bulk modulus by 1.0 to 2.1, most in a noble gas and least in those with hydrogen bonds."]}, "notes": ["Our DFT code strained the relaxed crystal, in r²SCAN.", "The moduli of chains, molecules or separate atoms can depend strongly on how dispersion forces are treated. In our tests on seven such crystals, rVV10 multiplied r²SCAN's bulk modulus by 1.0 to 2.1, most in a noble gas and least in those with hydrogen bonds."], "caution": "Some of these results are doubtful; see the notes after them.", "values": {"bulk_modulus_in_GPa": 18, "shear_modulus_in_GPa": 13, "Young's_modulus_in_GPa": 31}, "structure": {"cell": {"a": 15.037, "b": 4.03, "c": 10.194, "beta": 94.02}, "sites": [["As", "4i", 0.1216, 0, 0.4334], ["As", "4i", 0.2926, 0, 0.8591], ["Te", "4i", 0.1321, 0, 0.9722], ["Te", "4i", 0.2777, 0, 0.332], ["Te", "4i", 0.4593, 0, 0.7108]], "relaxed_in": "r²SCAN", "starting_structure": "a measured one from the Crystallography Open Database"}, "notes_on_the_results": {"notes": ["Elastic constants in GPa (atoms relaxed under strains of about 1%, x along a and y in the plane of a and b): C₁₁ = 23.8, C₁₂ = 5.5, C₁₃ = 4.2, C₂₂ = 83.7, C₂₃ = 18.7, C₃₃ = 32.0, C₄₄ = 26.6, C₅₅ = 9.0, C₆₆ = 5.7, C₁₅ = −2.8, C₂₅ = 4.7, C₃₅ = −2.7, C₄₆ = 2.7.", "A polycrystal, by Hill's mean: bulk modulus 18.3 GPa, shear modulus 12.8 GPa, Young's modulus 31.2 GPa, Poisson's ratio 0.22. The crystal is so anisotropic that the mean is only a rough guide, since Reuss's and Voigt's bounds put the bulk modulus between 14.8 and 21.8 GPa and the shear modulus between 10.0 and 15.7 GPa."]}, "run_times": {"this_calculation": ["Our DFT code, r²SCAN relaxation in a fixed cell for the elastic constants, 9 runs (10 atoms, 160 k-points): from 14 s (3 steps) to 1.7 min (7 steps) on 16 vCPUs, summing to 5.5 min.", "Our DFT code, r²SCAN single point for the elastic constants (10 atoms, 160 k-points): 14 s on 4 vCPUs (AMD EPYC).", "Together these used 89 vCPU-minutes."]}}